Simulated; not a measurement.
{"formula": "AsP2BrO8", "space_group": "C2/m", "property": "spin–orbit splittings at the band edges", "method": {"name": "r²SCAN with spin–orbit coupling", "program": "dft", "known_error": "In our tests on 11 semiconductors with no atom heavier than tellurium, r²SCAN's split-off energies were typically 5% under the measured ones (in Carrier and Wei, arXiv:cond-mat/0403409), while its gaps are usually too narrow, and its spin splittings have had only one test against measurement (Sakano et al., arXiv:1205.3005)."}, "notes": ["The bands, and so the gap, were made self-consistent with spin–orbit coupling, with no atom moved.", "The crystal has an inversion, which with time reversal keeps every level twofold, so no band's spins are split.", "Coordinates of k are in the reciprocal axes of the conventional cell.", "The remaining notes are on the crystal's structure and ground state.", "The gap in r²SCAN is typically 20 to 30% too narrow, by our tests."], "structure": {"cell": {"a": 7.949, "b": 4.999, "c": 8.617, "beta": 100.93}, "sites": [["As", "2a", 0, 0, 0], ["P", "4i", 0.3173, 0, 0.8219], ["Br", "2c", 0, 0, 0.5], ["O", "4i", 0.2127, 0, 0.9556], ["O", "4i", 0.227, 0, 0.6544], ["O", "8j", 0.0626, 0.2512, 0.1516]], "relaxed_in": "r²SCAN", "starting_structure": "a calculated one from the Alexandria database"}, "values": {"r²SCAN_gap_without_the_coupling_eV": 1.94, "r²SCAN_gap_with_the_coupling_eV": 1.89, "valence_top_at": "zone-boundary point k = (1, 0, −0.5)", "conduction_bottom_at": "zone-boundary point k = (1, 0, −0.5)", "valence_spin_splitting_meV": 0, "valence_spin_splitting_coefficient_α_eV_Å": 0, "conduction_spin_splitting_meV": 0, "conduction_spin_splitting_coefficient_α_eV_Å": 0}, "ground_state": {"method": "r²SCAN", "program": "dft", "energy_above_hull_meV_per_atom": 57, "magnetic_order": "none"}, "notes_on_the_results": {"notes": ["Without the coupling, neither edge is a threefold level that lies clear of the other bands, so no split-off energy is given."]}, "run_times": {"this_property": ["r²SCAN+SOC single point with band energies (12 atoms, 64 k-points, with a search for the band edges over many further k-points): 14 s on 16 vCPUs (Intel Xeon)."]}}